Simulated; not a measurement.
{"formula": "Hg2In2PaI6", "space_group": "C2/m", "property": "magnetic ground state among collinear orders", "method": {"name": "r²SCAN+rVV10", "program": "dft", "known_error": "On compounds of Ce, Yb and the actinides in our tests, it told rightly whether a magnet has a net moment or is an antiferromagnet in 29 of 41, and gave moments to 30 of 43 that have no magnetic order. Its competing phases and elements may have used any of our builds. Put on one zero, their energies agreed within 0.13 meV per atom in nine of ten, but about one magnetic run in fifty ended in another state."}, "notes": ["The moments are spins alone, and a site's is that within a sphere whose radius is about 0.4 of its atom's shortest bond.", "The values with spin–orbit coupling rest on a further run, with no atom moved and the spins started along c. All the others leave it out.", "Few compounds of Pa have been made, so a missing competing phase is likelier than usual.", "A partly filled 5f shell has several states in r²SCAN, and a calculation can end in one that is up to 0.1 eV per atom above the lowest, with another gap and another ranking of the magnetic orders.", "The moments on protactinium are the spins alone, without the orbital moment, which opposes the spin and is usually as large or larger. The real moments on protactinium, and their order, may be quite different, or they may vanish.", "r²SCAN puts the filled 5f levels of protactinium too high and the empty ones too low, so the real gap may be much wider than r²SCAN's, as it was by 1.5 to 2 eV in our tests of three dioxides.", "With spin–orbit coupling a gap in r²SCAN+rVV10 is usually too narrow, so it needn't be nearer the real one than the gap without."], "caution": "Some of these results are doubtful; see the notes after them.", "structure": {"cell": {"a": 7.605, "b": 16.209, "c": 8.729, "beta": 119.54}, "sites": [["Hg", "4g", 0, 0.1794, 0], ["In", "4h", 0, 0.3281, 0.5], ["Pa", "2c", 0, 0, 0.5], ["I", "4i", 0.2216, 0, 0.2889], ["I", "8j", 0.2737, 0.1337, 0.7404]], "relaxed_in": "r²SCAN+rVV10", "starting_structure": "a calculated one from the Alexandria database"}, "values": {"magnetic_order": "antiferromagnetic", "kind_of_order_is_decided_in_this_method": false, "net_moment_μB_per_formula_unit": 0.0, "site_moments_μB": {"Pa": [1.04, -1.04]}, "with_spin_orbit": {"sizes_of_spin_moments_μB": {"Pa": 0.96}}, "without_it_on_the_same_k_points": {"sizes_of_spin_moments_μB": {"Pa": 1.04}}, "list_of_orders": [{"order": "the ground state's order (spins opposed in none of the Pa–Pa pairs at 7.61 Å, none at 8.28 Å and all at 8.95 Å)", "energy_meV_per_magnetic_atom": -0.4}, {"order": "spins opposed in none of the Pa–Pa pairs at 7.61 Å, all at 8.28 Å and none at 8.95 Å", "energy_meV_per_magnetic_atom": -0.3}, {"order": "spins opposed in none of the Pa–Pa pairs at 7.61 Å, all at 8.28 Å and all at 8.95 Å", "energy_meV_per_magnetic_atom": -0.3}, {"order": "spins opposed in all of the Pa–Pa pairs at 7.61 Å, all at 8.28 Å and half at 8.95 Å", "energy_meV_per_magnetic_atom": -0.1}, {"order": "parallel spins", "energy_meV_per_magnetic_atom": 0}]}, "ground_state": {"method": "r²SCAN+rVV10", "program": "dft", "energy_above_hull_meV_per_atom": 97}, "notes_on_the_results": {"notes": ["By their coarse meshes of k-points, the list's energies can be several meV off.", "The crystal's relaxation moved far from the starting structure.", "The crystal's strongest bonds, judged by their lengths, formed layers before its relaxation, and now form a three-dimensional network.", "The magnetic order is undecided, since the lowest states are too close to rank with confidence. One of them has a net moment of 1.0 μB per formula unit, and the values are for another. Spins are parallel out to 8.73 Å, and opposed in all of the Pa–Pa pairs at 8.95 Å and in all at 11.12 Å. The spins form alternating (010) layers, 8.1 Å apart. With its spins parallel, the net moment is 1.00 μB per formula unit, which counts the spin outside the spheres too. The spins lie 7.6 Å or more apart and hardly couple, so they would be paramagnetic at all but the lowest temperatures.", "This is the lowest state found from 11 collinear starts. The list's distances and energies, per Pa, are from rougher runs with fewer k-points, on the structure relaxed from parallel spins. With the full k-points, and relaxed only where that promised a gain, this state lies 0.4 meV per Pa below parallel spins. Relaxing this order promised next to no gain, so its structure is the one to which the parallel start relaxed. In the rougher runs, an opposed order at −0.1 meV per Pa has a gap in r²SCAN+rVV10 that is 0.06 eV wider than parallel spins'. The list leaves out further states, from 0.0 up.", "The ground state's band edges weren't searched for again with spin–orbit coupling, so its gap with that may be too wide."]}}